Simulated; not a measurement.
{"film": "amorphous Ta₃N₅", "guest": "Co", "charge": "+2", "method": "Plane-wave PAW DFT in our DFT code, at Γ, in fixed periodic cells with one added atom of the guest. Many starts were proposed by a learned potential, and r²SCAN found every structure here, with a cutoff of 330 eV, coarse grids and a held total spin. Energies are single points at those structures, with a free spin and the program's search for lower electronic states, in r²SCAN, r²SCAN+rVV10 and PBEsol at 570 eV, and in HSE06 and DD-PBE0 at 510 eV. (The cutoffs are smooth, and the program's warnings quote their upper ends, 10% higher.) Another method may prefer another site, spin or path than r²SCAN's. DD-PBE0 is PBE0 with 1/ε∞ of exact exchange, here 0.11. A full shell with a wide gap was tested for a magnetic state only in r²SCAN. There is no spin–orbit coupling, and no thermal or zero-point term. A cell's highest filled and lowest empty Kohn–Sham levels are given where they lie at the guest, shifted for its images, which can put them outside the gap.", "cells": "The film is modelled by 5 periodic cells, with no surface, which were chosen from 8 for a low energy and a wide gap. They were quenched from the melt, with springs to keep hot anions from pairing: 3 by the learned potential NEP89, under 1 GPa, at a median of about 40 K/ps and 2 by the learned potential PET-MAD-S 1.6 at a median of about 300 K/ps. The learned potential PET-MAD-S 1.6 then annealed each briefly and kept whichever of 230 or more local disturbances lowered it, and r²SCAN+rVV10 relaxed it to zero stress. This record uses 2 of them.", "check_against_measurements": "This film and charge haven't been checked. In the method's main check, which it missed, singly charged ions' barriers in SiO₂ and As₂Se₃ were about a quarter too low. Six looser comparisons were from 56% too low to 31% too high, and four disputed or doubtful measurements were missed by factors of 2 to 9.", "known_errors": "Cells' barriers scatter by a median 21% of their mean. A missed chain leaves a barrier too high, and a missed site too low. Searched twice as hard from another seed, 11 barriers under 2.8 eV moved by a mean of 7% (37% at worst). Higher ones are usually too high: 11 moved by a mean of 12% (39% at worst), mostly downwards. The RPA, at r²SCAN's structures, differed from 113 full shells' barriers by a mean of 4%, and VASP's r²SCAN from 14 barriers by 1%. In cells four times as large, 9 barriers at charge +1 moved by a mean of 1.4%, and 3 other saddles weren't found again. Real films have rarer and deeper traps, and other defects, than a few small cells do.", "film_alone": {"atoms_in_a_cell": {"N": 70, "Ta": 42}, "density_g_per_cm3": 10.28, "r²SCAN_permittivity_at_Γ_as_a_median_of_three_cells": {"static": 42.15, "optical": 8.98}, "gap_at_Γ_eV": {"r²SCAN": 1.71, "r²SCAN+rVV10": 1.7, "PBEsol": 1.41, "HSE06": 2.33, "DD-PBE0": 2.14}}, "definitions": "A cell's barrier is the highest top on the lowest chain of hops found that takes the guest from its lowest site to a site at least 10 Å away, and counts from the lowest site. The search, in r²SCAN, pulled the guest from the low sites in many directions, ran elastic bands between some of them, converged the saddles that mattered, and relaxed to both sides of each. The other methods were run only at the first site and r²SCAN's one or two highest tops, so they can miss their own highest. It's that atom's own barrier, with no field and no other defect. The charge is the whole cell's, and the barrier has no correction for its images. The film's strain energy is that of its atoms as they stand, with the guest taken away, over the untouched film. Its lasting change compares the last site with the first, each emptied and relaxed. Two of the film's atoms count as bonded up to 0.33 Å over their covalent radii's sum, unless both are Si, Ge, B or P and they share two or more N, O or C neighbours. A bond is listed as broken or made only if their distance also changes by over 0.5 Å, and a metal's contacts with metals, Si or Ge aren't listed.", "this_charge's_mean_energy_over_the_stablest_at_mid-gap_eV": {"r²SCAN": 0.0, "HSE06": 0.0}, "methods_spread_percent_of_r²SCAN's": 41, "methods_agree_on_the_cells'_order": false, "rates": {"about": "log₁₀ of the rate a second of such a move, from each method's mean barrier, with an assumed prefactor of 10¹³ a second, no field, and the film and the charge unchanged. An error of 0.2 eV is 1.5 powers of ten at 400 °C.", "100 °C": {"r²SCAN": -17.4, "r²SCAN+rVV10": -17.5, "PBEsol": -9.0, "HSE06": -21.4, "DD-PBE0": -16.4, "r²SCAN's_slowest_and_fastest_cells": [-22.1, -12.7]}, "400 °C": {"r²SCAN": -3.8, "r²SCAN+rVV10": -3.9, "PBEsol": 0.8, "HSE06": -6.1, "DD-PBE0": -3.3, "r²SCAN's_slowest_and_fastest_cells": [-6.4, -1.2]}}, "by_cell": {"cell 1": {"search": "155 pulls and 12 bands met 61 sites and 9 converged saddles, in 5,199 force calls, of which the last 3,910 gained little or nothing.", "r²SCAN": {"lowest_site": {"film's_bonds_changed": "none", "neighbours_Å": "N 2.11, N 2.13, N 2.14, N 2.19", "guest's_Bader_charge_e": 1.21, "cell's_moment_μB": 3.0, "guest's_Hirshfeld_moment_μB": 2.56, "lowest_empty_level": {"over_the_film's_valence_edge_eV": 1.43, "share_on_the_guest": 0.45}, "film's_strain_energy_eV": 1.35, "atoms_within_3.6_Å_of_the_guest_xyz": "N 1.92 0.57 -0.67; N -1.22 1.65 -0.54; N -0.09 -1.07 1.85; N -1.98 -0.87 -0.33; Ta -2.73 0.81 0.44; N -0.71 -3.02 -0.26; Ta 0.61 -2.86 1.38; N -2.13 0.97 2.26; N 2.05 -2.64 -0.35; Ta 3.11 -1.07 -0.68; N 1.55 2.81 1.24; Ta -1.98 -1.86 -2.13; N -0.11 -2.08 -2.76; Ta -0.80 3.02 -1.73"}, "highest_top": {"distance_from_the_lowest_site_Å": 8.6, "film's_bonds_changed_since_then": {"made": {"Ta–N": 1}}, "neighbours_Å": "N 1.85, N 1.90, N 2.09, Ta 2.58", "guest's_Bader_charge_e": 1.01, "cell's_moment_μB": 3.0, "guest's_Hirshfeld_moment_μB": 2.22, "lowest_empty_level": {"over_the_film's_valence_edge_eV": 0.52, "share_on_the_guest": 0.48}, "film's_strain_energy_eV": 1.82, "atoms_within_3.6_Å_of_the_guest_xyz": "N -0.68 -0.81 1.52; N 1.24 0.72 -1.25; N -1.54 1.31 -0.51; Ta -1.55 1.15 1.71; Ta -0.47 1.15 -2.28; N 1.14 -2.29 -0.83; Ta 2.50 -0.80 -0.62; N 0.22 2.10 1.74; N -1.04 -0.85 -2.46; Ta 0.46 -2.57 1.26; N 2.45 -0.94 1.27; Ta -0.14 -2.60 -2.44"}, "hops": [{"top_eV": 1.75, "neighbours_at_the_top_Å": "N 1.89, N 1.89, N 2.05", "next_site_eV": 0.93, "neighbours_there_Å": "N 2.05, N 2.11, N 2.12, N 2.18, N 2.33", "guest_moves_Å": 4.8, "film's_largest_move_Å": 0.7, "lesser_sites_passed": 3}, {"top_eV": 1.45, "neighbours_at_the_top_Å": "N 1.83, N 1.96, N 2.20, N 2.34, Ta 2.60", "next_site_eV": 0.29, "neighbours_there_Å": "N 1.98, N 2.04, N 2.04, N 2.09, N 2.36, Ta 2.57", "guest_moves_Å": 3.7, "film's_largest_move_Å": 0.5, "lesser_sites_passed": 2}, {"top_eV": 1.52, "neighbours_at_the_top_Å": "N 1.87, N 1.92, N 2.04, N 2.57", "next_site_eV": 1.21, "neighbours_there_Å": "N 1.90, N 2.00, N 2.03, N 2.07", "guest_moves_Å": 2.1, "film's_largest_move_Å": 0.8}, {"top_eV": 2.6, "neighbours_at_the_top_Å": "N 1.85, N 1.90, N 2.09, Ta 2.58", "next_site_eV": 0.23, "neighbours_there_Å": "N 1.98, N 2.08, N 2.08, N 2.34", "guest_moves_Å": 3.6, "film's_largest_move_Å": 0.9, "lesser_sites_passed": 1}], "film's_bonds_changed_at_the_end": "none", "lasting_change_in_the_film_eV": 0.0}}, "cell 2": {"search": "15 paths that a learned potential proposed, 466 pulls and 14 bands met 157 sites and 58 converged saddles, in 18,099 force calls, of which the last 1,068 gained little or nothing.", "r²SCAN": {"first_site": {"film's_bonds_changed": {"broken": {"Ta–N": 12}, "made": {"Ta–N": 12}}, "neighbours_Å": "N 1.94, N 1.94, N 1.96, N 2.00", "guest's_Bader_charge_e": 1.12, "cell's_moment_μB": 3.0, "guest's_Hirshfeld_moment_μB": 2.32, "highest_filled_level": {"over_the_film's_valence_edge_eV": 0.32, "share_on_the_guest": 0.29}, "lowest_empty_level": {"over_the_film's_valence_edge_eV": 1.27, "share_on_the_guest": 0.52}, "film's_strain_energy_eV": 0.65, "atoms_within_3.6_Å_of_the_guest_xyz": "N -0.02 -1.73 0.88; N -0.61 1.66 -0.82; N 0.97 -0.93 -1.42; N 1.04 1.40 0.98; N -1.70 1.11 1.83; Ta 1.84 -2.11 0.16; Ta -2.41 1.55 -0.06; Ta 0.15 0.97 2.71; N 2.61 -0.77 1.32; Ta 1.29 2.73 -0.60; N -3.24 -0.39 0.20; Ta 1.67 0.14 -2.98; Ta 0.13 -2.44 -2.43; N 1.48 2.00 -2.42; Ta -0.92 1.88 -2.86; N 0.35 -0.82 3.46; Ta 3.01 1.15 1.56"}, "highest_top": {"distance_from_the_lowest_site_Å": 4.7, "film's_bonds_changed_since_then": "none", "neighbours_Å": "N 1.87, N 2.00, N 2.13, N 2.20, Ta 2.62", "guest's_Bader_charge_e": 0.92, "cell's_moment_μB": 1.0, "guest's_Hirshfeld_moment_μB": 1.12, "highest_filled_level": {"over_the_film's_valence_edge_eV": 0.16, "share_on_the_guest": 0.36}, "lowest_empty_level": {"over_the_film's_valence_edge_eV": 1.03, "share_on_the_guest": 0.37}, "film's_strain_energy_eV": 1.28, "atoms_within_3.6_Å_of_the_guest_xyz": "N -0.56 0.30 1.76; N 0.23 0.13 -1.98; N -2.07 -0.07 -0.48; N 1.98 -0.91 0.30; N 2.02 1.48 0.68; Ta 1.56 0.18 2.08; Ta 1.44 -1.68 -1.40; Ta -1.41 1.51 -1.75; N -0.32 -2.52 -0.95; Ta -2.64 0.65 1.32; Ta -2.16 -1.97 -1.03; N -1.77 2.53 0.37; N 0.31 2.70 -1.88; N 1.11 -1.62 2.79; Ta 3.41 0.48 -0.45; Ta 1.73 1.48 -2.71"}, "hops": [{"top_eV": 1.87, "neighbours_at_the_top_Å": "N 1.91, N 2.02, N 2.11, N 2.29, N 2.57, Ta 2.57, Ta 2.66", "next_site_eV": 0.79, "neighbours_there_Å": "N 1.95, N 2.05, N 2.07, N 2.15, N 2.21", "guest_moves_Å": 4.1, "film's_largest_move_Å": 0.3, "lesser_sites_passed": 2}, {"top_eV": 1.57, "neighbours_at_the_top_Å": "N 1.90, N 1.98, N 2.06, N 2.18, Ta 2.59", "next_site_eV": 1.54, "neighbours_there_Å": "N 1.90, N 1.96, N 2.12, N 2.12, N 2.35, Ta 2.52", "guest_moves_Å": 1.5, "film's_largest_move_Å": 0.3}, {"top_eV": 1.9, "neighbours_at_the_top_Å": "N 1.87, N 2.00, N 2.13, N 2.20, Ta 2.62", "next_site_eV": 0.6, "neighbours_there_Å": "N 2.06, N 2.15, N 2.16, N 2.19, N 2.24", "guest_moves_Å": 3.6, "film's_largest_move_Å": 0.6, "lesser_sites_passed": 1}, {"top_eV": 1.79, "neighbours_at_the_top_Å": "N 1.95, N 1.98, N 2.23, N 2.41, N 2.56", "next_site_eV": 0.52, "neighbours_there_Å": "N 2.03, N 2.04, N 2.07, N 2.19, N 2.28, N 2.46", "guest_moves_Å": 3.3, "film's_largest_move_Å": 0.8, "lesser_sites_passed": 1}, {"top_eV": 1.58, "neighbours_at_the_top_Å": "N 1.93, N 1.95, N 2.07, N 2.15, N 2.29, Ta 2.52, Ta 2.56", "next_site_eV": 1.24, "neighbours_there_Å": "N 2.04, N 2.06, N 2.13, N 2.18, N 2.23", "guest_moves_Å": 3.6, "film's_largest_move_Å": 1.4, "lesser_sites_passed": 2}], "film's_bonds_changed_at_the_end": {"broken": {"Ta–N": 6}, "made": {"Ta–N": 8}}, "lasting_change_in_the_film_eV": 0.65}}}, "doubts": ["Some of these results are doubtful; see the notes after them."], "notes_on_the_results": {"doubts": ["In cell 1 a clearly lower chain goes 9.5 Å, so the barrier depends much on the distance that is asked.", "At the lowest site in cell 2, the state in PBEsol has a moment of about 1 μB, but the structure was found with 3.", "At the highest top in cell 2, the state in r²SCAN, r²SCAN+rVV10, PBEsol and DD-PBE0 has a moment of about 1 μB, but the structure was found with 3.", "In cell 2 the guest leaves the film damaged, so a lower way probably exists, which may be a collective one.", "The search in cell 2 was still finding lower chains or sites near its end."]}, "run_times": ["further relaxations at one charge, in r²SCAN at the searches' cutoff, in our DFT code, 2 runs (113 atoms): 269 to 282 s each on one H100.", "a stretch of the search for hops, in r²SCAN at the searches' cutoff, in our DFT code, 3 runs (113 atoms): 641 to 4,021 s each on one H100.", "bands that could complete a lower chain, in r²SCAN at the searches' cutoff, in our DFT code, 2 runs (113 atoms): 71 to 167 s each on one H100.", "single points in r²SCAN, with the search for lower states, in our DFT code, 7 runs (112 to 113 atoms): 282 to 3,905 s each on 8 vCPUs (AMD EPYC, AMD EPYC 9755, Intel Xeon).", "single points in r²SCAN, then r²SCAN+rVV10, then PBEsol, with the search for lower states, in our DFT code, 5 runs (113 atoms): 817 to 2,069 s each on 8 vCPUs (AMD EPYC 9755, Intel Xeon).", "single points in HSE06, then DD-PBE0, with the search for lower states, in our DFT code, 5 runs (113 atoms): 46 to 79 s each on one H100.", "relaxations of the film with the guest taken out, in r²SCAN at the searches' cutoff, in our DFT code, 2 runs (112 atoms): 296 to 392 s each on 4 vCPUs (AMD EPYC 9755).", "a stretch of the search for hops, in r²SCAN, in our DFT code, with no result as it stopped with an error: 1,000 s on one H100.", "a stretch of the search for hops, in r²SCAN at the searches' cutoff, in our DFT code (113 atoms): 7,855 s on 16 vCPUs (Intel Xeon).", "searches for saddles and their ends with a learned potential, and not DFT, 2 runs (113 atoms): 405 to 421 s each on one shared H100.", "saddles from proposed paths, in r²SCAN at the searches' cutoff, in our DFT code (113 atoms): 1,026 s on one H100."]}